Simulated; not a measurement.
{"property": "core-level binding energies and their shifts (XPS)", "surface": "Si(100)-(2×1), with one NH₂ and one H on each dimer, and every NH₂ on the same side of the row", "species": "C4F6 (hexafluorobutadiene), after a reaction on the surface. It has become C4H4F6N2 (with H4N2 from the slab, bonded to the surface's Si). Within the slab 2 Si–N bonds opened.", "structure_from": "r²SCAN+rVV10 in our DFT code relaxed it, after a search with a learned potential. That search was for the whole adsorbate and met this product on the way, so other products may lie lower, and the barrier to it wasn't calculated. In that functional it lies at -1.34 eV from the clean slab and the free adsorbate.", "series": ["Core levels of the products of the adsorption of the fluorocarbons on Si(100)-(2×1), with one NH₂ and one H on each dimer, and every NH₂ on the same side of the row, changing the carbon frame", "Core levels of the products of the adsorption of C4F6 on Si(100), changing how the surface is ended"], "slab": "The slab was cut from the bulk crystal, with 7 atomic layers and an H-capped back. The lowest 2 layers and their H are held. The top's arrangement is the lowest in DFT of several that annealing with the learned potential PET-MAD-S proposed. Here its cell has 56 Si, 28 H, 4 N, 6 F and 4 C in all, on 1.18 nm², which makes 0.85 of the added species per nm².", "definition": "A binding energy is the energy that takes one electron out of that atom's core shell, with the other electrons relaxed and the nuclei held, as in the main line of an X-ray photoelectron spectrum (XPS). It counts from the clean face's vacuum level, with the substrate's own lines held where they are on the clean face, as spectra are aligned in practice. A measured spectrum counts from the sample's Fermi level, and so lies several eV lower, so it's the distances between the lines here, the substrate's included, that compare with one. A shift is this line less the other, so that a positive one is a higher binding energy. Its initial-state part is the change in the depth of the shell's Kohn–Sham level without a hole, and its final-state part is the rest, which is negative where the hole is better screened. Satellites, multiplets and vibrations are left out.", "method": "Plane-wave PAW DFT in VASP 6.6.1, in r²SCAN, HSE06 and PBEsol, all on that one structure, with a cutoff of 450 eV, real-space projectors, Gaussian smearing of 0.05 eV, a shifted 2×2 mesh, and the Coulomb kernel cut off across the vacuum. The PAW files are Si_GW, H, N_GW, F and C. Each energy is the difference of two self-consistent total energies, with and without the hole (ΔSCF). The hole is spherical and has no spin, and the rest of the core is frozen. The runs have no spin. The electron leaves the slab. Our own classical correction turns the thin slab, with a hole in every cell, into a thick solid with one hole. It treats the hole as a charge in a layered dielectric (after Komsa and Pasquarello, Phys. Rev. Lett. 110, 095505, 2013), whose permittivity is the slab's own answer to a field in r²SCAN. With a hole the bands' fillings are held, with few or no empty bands, so VASP's warnings of too few bands and of their order are expected. The energy is minimised until a step gains under 3 meV, or for at most 16 steps (twice, if those still gain over 30), in PBEsol from the ground state's orbitals, and then in each other functional from the last one's. That aims at the state which grows out of the ground state, though where the hole pulls an empty level down, electrons can drift into it. HSE06 took one point of that mesh, plus r²SCAN's change from there to the whole mesh. Charges are Bader's, from critic2, and count the hole's own. They're only a rough guide to a shift, since a hole makes its atom's basin swell, and the border between two atoms of one element moves easily. So a species' gain of Bader electrons overstates what the hole draws from the slab, most of all where its atom is bonded to the surface. A bond here is a distance within about 0.4 Å of the sum of two covalent radii.", "scale": "The calculation gives only differences, so each functional is made to match one measured line of each element, which no shift depends on: C 1s at 290.84 eV in CH4 gas (as given by Wang and Chong, 2025); F 1s at 694.31 eV in HF gas (as given by Beach, 1985); Si 2p3/2 at 107.1 eV in SiH4 gas (our estimate from the 107.3 eV that Ozaki et al., 2016 give for Si 2p, which we take for the doublet's centre); N 1s at 405.52 eV in NH3 gas (as given by Jana and Herbert, 2023).", "known_errors": "Our lab check was on bare and ended faces of Si, Ge, diamond and SiC, small organic molecules on Si and Ge, and bare III–V faces. r²SCAN missed 31 measured shifts between two lines of one element in one sample by 0.12 eV on average, or 25% of their mean size (HSE06 by 0.12 eV and PBEsol by 0.14 eV), and by 0.6 at most, and had the right sign in 24 of the 25 of 0.2 eV or more. It missed 6 distances between lines of unlike elements by 0.17 eV on average, or 0.06% (HSE06 by 0.16 eV and PBEsol by 0.24 eV), and by 0.3 at most. In a change of those from one species or surface to another it missed by 0.23 eV, or 25% of the changes' mean size. That met our own marks. It had no case like this one, with such a species on this sort of substrate, so these values' errors may be larger. On the molecules by which we chose the PAW files, r²SCAN's shifts differed on average from those of all-electron PySCF, whose whole core relaxes, by 0.05 eV for C (1%; 10 molecules; 0.03 eV in the final-state part alone), 0.03 eV for F (3%; 8 molecules; 0.01 eV in the final-state part alone), 0.18 eV for Si (7%; 6 molecules; 0.11 eV in the final-state part alone) and 0.04 eV for N (1%; 8 molecules; 0.02 eV in the final-state part alone). In tests on a few insulators and semiconductors, a line moved by 0.03 eV on average and 0.16 at most with the holes twice as far apart, at the same coverage (21 holes, in PBEsol); by 0.03 eV on average and 0.10 at most with a thicker slab (9 holes, in PBEsol); by 0.01 eV on average and 0.08 at most with a finer k-mesh (15 holes, in PBEsol); by 0.03 eV on average and 0.13 at most with a cutoff of 600 eV and exact projectors (9 holes, in r²SCAN). No shift of a surface species from a free molecule was checked against measurements, and such a one also has the error of the face's vacuum level. The lines are for this coverage, and include the field of the species in the other cells. In three PBEsol tests outside metals, a quarter of the coverage moved a line by 0.14 to 0.37 eV, or 14 to 27% of the species' change to the vacuum level. A line also depends on its structure: bonds 0.02 Å shorter moved one molecule's Hf 4f by 0.22 eV.", "substrate": {"about": "Its own lines are of a hole on one atom near the clean slab's middle, which is only 6 Å under its outermost atoms, moved by their initial-state shifts to the mean of that element's atoms there.", "binding_energy_eV": {"Si 2p3/2": {"r²SCAN": 103.25, "HSE06": 103.36, "PBEsol": 103.39}}, "standard_deviation_of_those_atoms'_levels_in_r²SCAN_eV": {"Si": 0.16}, "electronic_permittivity_in_the_slab's_middle_in_r²SCAN": 11.4, "change_of_the_vacuum_level_from_the_clean_face's_in_r²SCAN_eV": 0.48}, "lines": [{"line": "C 1s", "atom": "C1", "which_is": "C in C4F6, bonded to F and 2 C, and to Si of the surface", "atoms_like_it_with_itself": 2, "bond_lengths_ang": {"F": [1.4], "C": [1.54, 1.56], "surface Si": [2.03]}, "height_over_the_clean_face's_outermost_heavy_atom_ang": 0.0, "binding_energy_eV": {"r²SCAN": 291.01, "HSE06": 291.18, "PBEsol": 291.03}, "shifts": [{"from": "free C4F6's C bonded to 2 C and F", "eV": {"r²SCAN": -3.15, "HSE06": -3.14, "PBEsol": -3.07}, "initial-state_part_in_r²SCAN_eV": -0.62, "final-state_part_in_r²SCAN_eV": -2.53}], "in_r²SCAN": {"bader_charge_without_and_with_the_hole_e": [0.08, -0.52], "species'_gain_of_bader_electrons_with_the_hole": 0.51, "range_of_the_like_atoms'_initial-state_shifts_from_this_one_eV": [0.0, 0.17], "correction_for_the_hole's_images_already_included_eV": 2.69}}, {"line": "F 1s", "atom": "F2", "which_is": "F in C4F6, bonded to C", "atoms_like_it_with_itself": 6, "bond_lengths_ang": {"C": [1.39]}, "height_over_the_clean_face's_outermost_heavy_atom_ang": 1.9, "binding_energy_eV": {"r²SCAN": 690.99, "HSE06": 691.0, "PBEsol": 690.96}, "shifts": [{"from": "free C4F6's F bonded to C (the mean of 6 such atoms, at 694.42 eV in r²SCAN, which lie from 693.71 to 694.79)", "eV": {"r²SCAN": -3.43, "HSE06": -3.48, "PBEsol": -3.44}, "initial-state_part_in_r²SCAN_eV": -1.75, "final-state_part_in_r²SCAN_eV": -1.68}], "in_r²SCAN": {"bader_charge_without_and_with_the_hole_e": [-0.66, 0.05], "species'_gain_of_bader_electrons_with_the_hole": 0.4, "range_of_the_like_atoms'_initial-state_shifts_from_this_one_eV": [-0.27, 0.4], "correction_for_the_hole's_images_already_included_eV": 3.03}}, {"line": "C 1s", "atom": "C3", "which_is": "C in C4F6, bonded to 2 F and C, and to N of the surface", "atoms_like_it_with_itself": 2, "bond_lengths_ang": {"F": [1.37, 1.39], "C": [1.54], "surface N": [1.4]}, "height_over_the_clean_face's_outermost_heavy_atom_ang": 1.0, "binding_energy_eV": {"r²SCAN": 294.52, "HSE06": 294.75, "PBEsol": 294.36}, "shifts": [{"from": "free C4F6's C bonded to 2 F and C", "eV": {"r²SCAN": -1.58, "HSE06": -1.52, "PBEsol": -1.6}, "initial-state_part_in_r²SCAN_eV": -0.38, "final-state_part_in_r²SCAN_eV": -1.2}], "in_r²SCAN": {"bader_charge_without_and_with_the_hole_e": [1.57, 0.48], "species'_gain_of_bader_electrons_with_the_hole": 0.94, "range_of_the_like_atoms'_initial-state_shifts_from_this_one_eV": [0.0, 0.21], "correction_for_the_hole's_images_already_included_eV": 2.91}}, {"line": "Si 2p3/2", "atom": "Si4", "which_is": "surface Si bonded to 3 Si, and to C of the species", "atoms_like_it_with_itself": 2, "bond_lengths_ang": {"Si": [2.32, 2.41, 2.42], "species C": [2.03]}, "height_over_the_clean_face's_outermost_heavy_atom_ang": -1.7, "binding_energy_eV": {"r²SCAN": 103.71, "HSE06": 103.85, "PBEsol": 103.8}, "shifts": [{"from": "the substrate's own line", "eV": {"r²SCAN": 0.46, "HSE06": 0.49, "PBEsol": 0.41}, "initial-state_part_in_r²SCAN_eV": 0.35, "final-state_part_in_r²SCAN_eV": 0.11}], "in_r²SCAN": {"bader_charge_without_and_with_the_hole_e": [0.52, -0.74], "range_of_the_like_atoms'_initial-state_shifts_from_this_one_eV": [0.0, 0.08], "correction_for_the_hole's_images_already_included_eV": 2.45}}, {"line": "N 1s", "atom": "N5", "which_is": "surface N bonded to 2 H, and to C of the species", "atoms_like_it_with_itself": 2, "bond_lengths_ang": {"H": [1.01, 1.01], "species C": [1.4]}, "height_over_the_clean_face's_outermost_heavy_atom_ang": 0.8, "binding_energy_eV": {"r²SCAN": 404.17, "HSE06": 404.21, "PBEsol": 404.1}, "in_r²SCAN": {"bader_charge_without_and_with_the_hole_e": [-1.25, -1.28], "range_of_the_like_atoms'_initial-state_shifts_from_this_one_eV": [0.0, 0.27], "correction_for_the_hole's_images_already_included_eV": 2.95}}], "agreement_of_the_functionals": {"shifts_whose_sign_they_agree_on": 4, "shifts_whose_sign_they_disagree_on": 0, "their_mean_span": "0.07 eV, or 3% of the shifts' mean size"}, "clean_face's_top_atoms'_binding_energies_in_r²SCAN_eV": ["N bonded to 2 H and Si, 0.0 Å deep: 402.50", "Si bonded to N and 3 Si, 1.7 Å deep: 103.94", "Si bonded to H and 3 Si, 1.7 Å deep: 103.53", "Si bonded to 4 Si, 2.9 Å deep: 103.11"], "structure": {"about": "In Å, with z along the outward normal. The atoms with lines are numbered, and the rest of the species and the slab's nearest atoms follow.", "cell_ang": [[10.872, 0.0, 0.0], [0.0, 10.872, 0.0], [0.0, 0.0, 23.0]], "atoms": ["C1 0.00 0.00 0.00", "F2 -0.24 2.38 1.86", "C3 -1.10 -0.28 1.04", "Si4 -0.52 -0.93 -1.72", "N5 -2.28 0.42 0.79", "F 1.81 1.63 1.74", "C 0.87 2.28 1.02", "C 0.48 1.47 -0.23", "F -0.63 2.18 -0.74", "F 1.14 -0.67 0.46", "F -1.39 -1.64 0.95", "F -0.61 -0.16 2.32", "H -2.99 0.18 1.47", "H -2.14 1.42 0.77", "N 1.35 3.57 0.68", "H 1.36 4.14 1.52", "H 0.72 4.01 0.02", "Si 1.84 1.53 -1.72", "Si 0.26 0.69 -3.20", "Si 1.03 -2.78 -1.71", "Si -2.49 -1.91 -2.73", "H -3.36 7.64 0.71", "H 1.42 -3.17 -0.33", "H -4.12 2.37 -0.25", "H 4.01 -0.46 -0.26", "H -1.36 5.03 -0.27", "Si -2.66 3.59 -2.87", "Si 3.66 -0.07 -1.66", "N -4.03 7.30 0.03", "H 3.54 4.43 0.45", "Si -1.25 2.19 -4.20", "Si 1.58 -0.63 -4.52", "Si -1.25 -3.21 -4.32", "Si -1.74 5.40 -1.67"]}, "run_times": ["the ground state of a slab in VASP, in PBEsol and then r²SCAN, with its answer to a field (98 atoms): 435 s on 16 vCPUs (AMD EPYC).", "the ground state of a slab in VASP, in PBEsol and then r²SCAN and then HSE06 (98 atoms): 589 s on 16 vCPUs (AMD EPYC).", "a core hole of a slab in VASP, in PBEsol and then r²SCAN, 5 runs (98 atoms): 220 to 393 s each on 16 vCPUs (AMD EPYC, Intel Xeon).", "a core hole of a slab in VASP, in PBEsol and then r²SCAN and then HSE06, 5 runs (98 atoms): 395 to 608 s each on 16 vCPUs (AMD EPYC, Intel Xeon)."]}